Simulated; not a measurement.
{"formula": "Cd4TeSe3", "space_group": "R3m", "property": "point defect", "of": {"defect": "Se vacancy", "site": ["Se", "3a", 0, 0, 0.5559]}, "method": {"name": "r²SCAN+rVV10 supercell at one k-point, searched from several starting structures in PBEsol, corrected for its size, and set against HSE06's band edges", "program": "VASP 6.6.1, with our DFT code for the band edges and the permittivity, and pydefect 0.10.1 for the correction", "known_error": "Seven anion vacancies' levels were 0.6 eV from measured ones on average; formation energies were 0.5 eV off for Schottky and Frenkel pairs, nearly all in halides, and a like calculation of neutral oxygen vacancies was 0.8 eV off."}, "notes": ["The remaining notes are on the crystal's structure and ground state.", "The ground state's two gaps alone don't show whether spin–orbit coupling has inverted the bands.", "With spin–orbit coupling a gap in r²SCAN+rVV10 is usually too narrow, unless the bands are inverted, so it needn't be nearer the real one than the gap without."], "caution": "Some of these results are doubtful; see the notes after them.", "structure": {"cell": {"a": 4.388, "c": 42.991}, "sites": [["Cd", "3a", 0, 0, 0], ["Cd", "3a", 0, 0, 0.2419], ["Cd", "3a", 0, 0, 0.4943], ["Cd", "3a", 0, 0, 0.747], ["Te", "3a", 0, 0, 0.3074], ["Se", "3a", 0, 0, 0.0612], ["Se", "3a", 0, 0, 0.5559], ["Se", "3a", 0, 0, 0.8085]], "relaxed_in": "r²SCAN+rVV10", "starting_structure": "a calculated one from the Alexandria database"}, "values": {"host_band_gap_eV": 0.92, "stable_charges": [2, 0], "further_charges_may_be_stable": true, "transition_levels": [{"charges": "+2/0", "above_valence_band_eV": 0.46, "below_conduction_band_eV": 0.45}], "formation_energy_with_fermi_level_at_valence_band_top_eV": {"+2": 0.65, "0": 1.58, "-1": 2.91, "-2": 4.18}, "formation_energy_with_fermi_level_in_mid_gap_eV": 1.56, "growth_for_these_energies": {"favours_the_defect": "most", "chemical_potentials_from_elements_at_0_K_eV": {"Se": -1.45}, "in_equilibrium_with": ["the phases into which the crystal would decompose, in its place", "elemental Cd", "solid CdTe from the Materials Project"]}, "opposite_growth": {"chemical_potentials_from_elements_at_0_K_eV": {"Se": -0.42}, "in_equilibrium_with": ["the phases into which the crystal would decompose, in its place", "elemental Te", "solid CdSe from the Materials Project"], "adds_to_formation_energy_eV": 1.03}}, "ground_state": {"method": "r²SCAN+rVV10", "program": "our DFT code", "energy_above_hull_meV_per_atom": 14, "magnetic_order": "none"}, "notes_on_the_results": {"notes": ["Charges from +2 to −2 were calculated, in a supercell of 56 atoms whose images lie 11.6 Å apart. There, at one mean-value k-point, away from Γ, VASP relaxed 15 defect structures with PBEsol, and then, with r²SCAN+rVV10, the best at each charge that the defect held. A relaxation stops, often at its first step in the second functional, once it is predicted to gain under 4 meV more in the first or 8 meV in the second, and that gain is counted. One that runs out of steps may have up to 50 meV left. The size correction (after Kumagai and Oba) uses a static permittivity of 9.8 to 10.0 by axis, from our DFT code's perturbation theory with r²SCAN. That functional gives this crystal a direct gap of only 0.53 eV, so the permittivity is a rough one, from a coarse k-mesh that avoids the points of high symmetry. Of three sites it is on the one that is lowest at a charge of +2, by 0.10 and 0.15 eV in PBEsol. Its other charges were started only there, and on another site its levels may differ.", "Aligned by the mean electrostatic potential, HSE06's valence-band top lies 0.22 eV below r²SCAN+rVV10's, and its conduction-band bottom 0.24 eV above r²SCAN+rVV10's, whose gap is 0.46 eV with the supercell's settings. These values leave out spin–orbit coupling, which narrows the ground state's gap by 0.26 eV. Unless it is said below, a deep level stays put while those edges move, so its depth changes by that edge's shift.", "The level (+2/0) takes more than one electron at once (negative U), and there the charge +1 lies 0.39 eV higher by a hydrogen-like estimate. No negative state was found to be stable in the gap (though the crossing (0/−1) lies only 0.42 eV inside the conduction band).", "At a charge of +2, its 4 nearest Cd (at first 2.66 Å away) move about 0.75 Å outwards. At a charge of 0, its 4 nearest Cd (at first 2.66 Å away) move by up to 0.7 Å outwards and 0.7 Å inwards.", "At a charge of −2 it or the atoms near it can rearrange, but the best such structure that was found misses being stable by 0.77 eV where it comes nearest: its 4 nearest Cd (at first 2.66 Å away) move by 0.5 to 0.7 Å inwards.", "These energies put the crystal 14 meV per atom above its competing phases of other formulas, which is within the functional's error, so it is taken as level with them, which narrows the chemical potentials' range or fixes them.", "With the Fermi level at the conduction-band bottom, Te on Se's site and a distant vacancy of Te together cost 0.8 eV less, so there this vacancy may turn into such a pair.", "The remaining notes are on the crystal's structure and ground state.", "Another structure of this formula, one from the Materials Project in space group Pmm2, lies 6 meV per atom below the crystal.", "In r²SCAN+rVV10, a gap as narrow as this crystal's is often half the real one, or less."]}, "run_times": {"this_property": ["Our DFT code, r²SCAN single point, 2 runs (8 atoms): 10 s (49 k-points) and 12 s (196 k-points) on 4 vCPUs (AMD EPYC).", "Our DFT code, r²SCAN single point with band energies, 3 runs (8 atoms): from 11 s (100 k-points, bands at 4 k-points) to 22 s (98 k-points, bands at 59 k-points) on 4 vCPUs (AMD EPYC), summing to 45 s.", "Our DFT code, HSE06 single point (8 atoms, 100 k-points): 40 min on 16 vCPUs (AMD EPYC).", "Our DFT code, r²SCAN DFPT permittivity and Born charges with their ground state (8 atoms, 49 k-points): 7.3 min on 4 vCPUs (AMD EPYC).", "Our DFT code, r²SCAN DFPT Γ-point phonons with their ground state (8 atoms, 49 k-points): 9.7 min on 16 vCPUs (AMD EPYC).", "pydefect, finite-size charge corrections, 15 runs: 1 to 3 s each on 4 vCPUs, summing to 31 s.", "Its runs, timed or not, include those on the perfect crystal, and any on an element, but not those behind its hull of competing phases."]}}